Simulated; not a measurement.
{"formula": "NaCl", "space_group": "Fm-3m", "property": "the optical frequencies, with the atoms that move in each", "method": {"name": "lattice dynamics at Γ, starting from the crystal as relaxed in r²SCAN+D4", "program": "our DFT code", "run_in": "r²SCAN+D4", "as_run": ["Our DFT code calculated the vibrations at Γ from displacements in r²SCAN+D4, for the relaxed crystal."], "in_general": "The harmonic frequencies at the zone centre of the primitive cell are calculated in the ground state's own method and magnetic order, for a metal or an insulator. They leave out the longitudinal shift, anharmonicity and the rest of the zone, so they can't show that a crystal is stable. Against 15 or more crystals' measurements, r²SCAN's and HSE06's highest frequency was typically 2 or 3% off, more if soft. Our DFT code gives the force constants, or VASP the forces on displaced atoms, from which our own scripts take them. The scripts impose the crystal's symmetry and the acoustic sum rule, and find the modes."}, "notes": ["Our DFT code calculated the vibrations at Γ from displacements in r²SCAN+D4, for the relaxed crystal."], "values": {"lowest_optical_vibration_at_Γ_in_cm⁻¹": 178, "highest_vibration_at_Γ_without_the_longitudinal_shift_in_cm⁻¹": 178}, "structure": {"cell": {"a": 5.589}, "sites": [["Na", "4a", 0, 0, 0], ["Cl", "4b", 0.5, 0.5, 0.5]], "relaxed_in": "r²SCAN+D4", "starting_structure": "a measured one from the Crystallography Open Database"}, "notes_on_the_results": {"notes": ["Optical vibrations at Γ in cm⁻¹: 178 (×3). Its kinetic energy is 61% Na and 39% Cl. In a polar crystal these are the transverse frequencies.", "Each element's frequency in cm⁻¹, if one of its atoms moved in every primitive cell, all in step, with the other atoms held, as a root mean square over sites and directions: Na 138 and Cl 111. That leaves out the forces between an atom and its own copies, the nearest 4.0 Å away, so an atom that moved alone could be far faster. The root mean square of all the frequencies at Γ, with the three acoustic ones as zero, is 126 cm⁻¹."]}, "run_times": {"this_calculation": ["Our DFT code, r²SCAN+D4 finite-difference Γ-point phonons with their ground state (2 atoms, 6×6×6 k-mesh): 19 s on 4 vCPUs (Intel Xeon)."]}}